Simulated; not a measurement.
{"formula": "SrNi4As2", "space_group": "R-3m", "property": "orbital make-up of the electronic states", "method": {"name": "r²SCAN, with Löwdin's projections of the states", "program": "our DFT code", "known_error": "In our tests on 61 crystals, our DFT code and VASP agreed within 0.05 eV on a centre and 1 point on a share nine times in ten, but another choice of orbitals often changes a share by 10 to 60% of itself, and typically moves a centre by 0.1 eV, or by 0.3 for an early metal's d and 0.7 for a metal's p."}, "notes": ["Our DFT code projects the states on free atoms' orbitals, made orthogonal by Löwdin's method, and our own script averages over energy, so counts and shares are approximate.", "A shell's centre is the mean energy of the middle 80% of its filled states, over all its element's atoms, and its marks are the means around their 10% and 90% points. Its count includes its share of the bonds, so a formally empty shell has one too.", "Energies are from the Fermi level, and states are counted down to −12 eV, or −17 for As 4s and As 4p. A shell may have gaps between its marks, so its centre is a mean and needn't be a level. Weight in a distant band can pull a mark far out, and the centre too.", "Densities of states are of both spins, and are converged to about 5%, except beside narrow peaks and in dips. Those at the Fermi level are averaged over about 0.1 eV, so beside a steep edge they take in its tail.", "The rest of the states lies in shells that aren't named, such as most elements' outer s, or in no orbital, as between the atoms. Most metals' empty p shells aren't projected on, so their neighbours' counts and shares take in part of that weight.", "The empty d shell of Sr is projected on for the shares, and not for the counts.", "The d shell of Sr is wide enough to take in part of the neighbours' states, so its weight at the Fermi level can be too high."], "values": {"filled_shells": {"Ni 3d": {"electrons_per_atom": 8.9, "centre_eV": -1.88, "lower_mark_eV": -3.8, "upper_mark_eV": -0.6}, "As 4s": {"electrons_per_atom": 1.7, "centre_eV": -11.99, "lower_mark_eV": -12.7, "upper_mark_eV": -7.8}, "As 4p": {"electrons_per_atom": 4.1, "centre_eV": -4.25, "lower_mark_eV": -6.3, "upper_mark_eV": -1.2}}, "states_at_the_fermi_level_per_eV_per_atom": 0.59, "mean_states_per_eV_per_atom_in_ranges_from_the_fermi_level": {"−1.5 to 0 eV": 1.6, "−0.3 to 0 eV": 0.91, "0 to 0.3 eV": 0.49, "0 to 1.5 eV": 0.45}, "shares_at_the_fermi_level_percent": {"Ni 3d": 72, "As 4p": 16, "Sr 4d": 6, "As 4s": 1, "the rest": 6}, "states_at_the_fermi_level_per_eV_per_atom_of_its_element": {"Sr 4d": 0.23, "Ni 3d": 0.74, "As 4s": 0.022, "As 4p": 0.32}}, "structure": {"cell": {"a": 3.987, "c": 23.646}, "sites": [["Sr", "3a", 0, 0, 0], ["Ni", "6c", 0, 0, 0.1455], ["Ni", "6c", 0, 0, 0.4463], ["As", "6c", 0, 0, 0.2442]], "relaxed_in": "r²SCAN", "starting_structure": "a calculated one from the Alexandria database"}, "ground_state": {"method": "r²SCAN", "program": "our DFT code", "energy_above_hull_meV_per_atom": 43, "magnetic_order": "none"}, "notes_on_the_results": {"notes": ["Within 1.5 eV of the Fermi level the density of states, per eV and atom and averaged over about 0.1 eV, is highest (3.27) at −0.95 eV. It stays above half of that from −1.28 to −0.78 eV. Within 1.5 eV of the Fermi level it is lowest (0.22) at the upper end of that range."]}, "run_times": {"this_property": ["Our DFT code, r²SCAN single point with density of states, 2 runs (7 atoms, 10×10×10 k-mesh, 19×19×19 k-mesh for the density of states): 26 to 31 s each on 16 vCPUs (AMD EPYC).", "Of these, the runs added for the analysis of the shells (methods run: r²SCAN) used 6.9 vCPU-minutes.", "Of these, the runs added for the analysis of the Fermi level (methods run: r²SCAN) used 8.3 vCPU-minutes.", "A calculation may also rest on runs that weren't added for it."]}}